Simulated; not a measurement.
{"formula": "GaSb", "crystal": "GaSb", "space_group": "F-43m", "property": "how much a point defect lowers the lattice thermal conductivity", "of": {"defect": "Hf on Ga's site", "site": "4a (0, 0, 0)", "charge": 1, "unpaired_electrons": 0, "guest's_distance_from_that_site_in_r²SCAN_Å": 0.0, "masses_amu": {"Hf": 178.5, "Ga": 69.7}, "1e20_per_cm3_as_percent_of_the_atoms": 0.29}, "series": ["Defects on Ga's site in GaSb, at a charge of +1, as scatterers of heat", "Hf on Ga's site in GaSb, at each charge, as a scatterer of heat", "Hf on Ga's site in different crystals, at a charge of +1, as a scatterer of heat"], "method": {"programs": "VASP 6.6.1 for the forces, phono3py 4.13 for three-phonon scattering and the Boltzmann equation, FourPhonon 1.3 for four-phonon scattering, and our own scripts for the sum over the three lowest branches, isotope scattering (by Tamura's formula), relaxations, force constants and T-matrix", "steps": ["The defect's spin and starting structure were taken from a separate search of ours in VASP, among several structures. By that search's energies in r²SCAN+rVV10, set against HSE06's band edges, this is its stable charge for Fermi levels from 0 to 0.74 eV above the valence-band top, in a gap of 0.88 eV.", "It was relaxed in r²SCAN in supercells of 64 and 216 sites, and from r²SCAN's structure in HSE06 and in PBEsol in 64, each at that method's own lattice constants, in a uniform background charge. Since one k-point can distort a defect in the small supercell, r²SCAN relaxed it there with 4 symmetric ones, and the force that one alone then leaves was taken out of the other two methods' relaxations. Its distances and stretching constants are given for the large supercell in r²SCAN, and for the small one in the other two.", "In each of those, force constants were calculated for the guest and its first neighbours, and for any far-moved or spin-bearing atoms and their neighbours, by moves of ±0.02 Å, with symmetry used for equivalent atoms. In r²SCAN's small supercell that was done for the nearest 17 atoms, out to about the second neighbours, and every method takes the outer ones' part from there. HSE06 and PBEsol take the change from the small supercell to the large one from r²SCAN. Further out, to about 12 Å, the change in the force constants comes from the defect's strain and the pure crystal's third-order constants.", "Each phonon's rate of scattering is the T-matrix's, which holds to all orders for one defect in an endless crystal (after Mingo and others, 2010). It's averaged over the defect's orientations, multiplied by the concentration, and added to the phonon's other rates. A rate that is given for a frequency is a weighted mean over the phonons within about 12% of it, each scaled to it as the fourth power (or within about 20% and as the square, for the pure crystal's). So near a sharp resonance it can be far from the rate at that very frequency. Mass and bonds interfere, so their separate parts don't add up to the whole. A resonance here is a frequency at which one scattering channel's phase shift rises through an odd multiple of π/2, where that channel scatters as strongly as it can. It may be sharp or very broad, and is counted only if the shift goes on by at least 0.1π before it falls back. The shifts are found with the crystal's spectrum smoothed over about 0.2% of its highest frequency, so a resonance that needs a sharper feature of that spectrum, such as a flat band's edge, isn't counted. In 200 tests on coarser grids of frequencies and wavevectors, 96% gave the same result within 3%. In the others the lowest resonance moved by up to 60%, or was found on only one grid.", "The pure crystal was relaxed in each method, at 0 K and with no thermal expansion. HSE06's was relaxed in r²SCAN with the hybrid's change in the forces and stress added, as found in a supercell of 64 atoms.", "Its harmonic force constants come from moving each atom by ±0.02 Å, in r²SCAN in a supercell of 216 atoms. HSE06's and PBEsol's are those, plus the method's own difference from r²SCAN in 64 atoms. Each supercell has one k-point, away from Γ, and a cutoff of 420 eV. The host's Ga has its d shell in the PAW core. The dipoles' long-range part has VASP's Born charges in PBEsol, and the electronic permittivity in r²SCAN from our DFT code. It's multiplied by 1.07 in HSE06 and 0.92 in PBEsol, as fitted to their distant force constants.", "Its third- and fourth-order constants were fitted to the forces in small, randomly shaken supercells, in r²SCAN and in PBEsol. HSE06 has no fit of its own. It takes r²SCAN's, with the third order multiplied by 1.07, the ratio of the two methods' cubic forces in one shaken supercell.", "The conductivity is the lattice's alone, with three-phonon, four-phonon and natural isotope scattering, and is a mean over directions unless one is named. Relaxation times were summed over a mesh of 29,791 wavevectors, except in the three lowest branches, which our own script summed over 6,000 distinct ones that crowd towards Γ. There the three- and four-phonon rates are interpolated, with the three-phonon ones near Γ calculated on meshes two and four times as fine. For longer waves than were calculated, both are taken to fall as the square of the frequency. What the full solution of the Boltzmann equation adds to the relaxation times' result was taken from a mesh of 9,261 wavevectors, and the tunnelling between branches was added."], "known_error": "This method missed our pass mark against measurements at 300 K. For 11 impurities that give few free carriers, r²SCAN's added thermal resistivity is typically off by a factor of 1.6, either way, where the mark was 1.5. The worst three are off by 2.5 to 3, and the conductivity itself typically by 22%. Of 21 pairs of their samples that differ clearly, 15 are in the right order. A twelfth impurity gave no result. It's much worse for dopants that give free carriers. For five in Si, 3C-SiC and GaN, the measured added resistivity is typically four times r²SCAN's, and can be far more, probably because the carriers' own scattering is left out. So these values aren't those of a crystal with that many free carriers. The change in the force constants is cut off beyond the nearest atoms, in every method alike. Against r²SCAN's own forces for a frozen sound wave, on ten dopants, that put the bonds' part of the scattering off by about 10% in the middle of the acoustic band, and by a typical factor of 1.5 (2.7 at worst) at the lowest frequencies tested, either way. Against published calculations of 12 defects, r²SCAN's added resistivity is within 40% for nine. For three shallow dopants it's about two to four times smaller than theirs, which we haven't explained."}, "results": {"r²SCAN": {"mean_conductivity_at_300_K_without_free_carriers_W_per_m_K": {"pure": 36.0, "1e17 per cm³": 35.8, "1e18 per cm³": 34.5, "1e19 per cm³": 27.4, "1e20 per cm³": 15.0, "1e21 per cm³": 5.66}, "defects_per_cm3_that_lower_it_by": {"a tenth": 2.8e+18, "half": 5.7e+19}, "with_1e20_defects_per_cm3": {"fall_at_300_K_percent": 58, "added_thermal_resistivity_at_300_K_m_K_per_kW": 39, "conductivity_at_300_K_with_part_of_the_scattering_W_per_m_K": {"the change of mass alone": 22.2, "the change of the bonds alone": 17.1}, "other_conductivities_W_per_m_K": {"at 200 K": {"pure": 58.8, "with_defects": 20.2}, "at 400 K": {"pure": 25.2, "with_defects": 12.1}, "at 600 K": {"pure": 15.2, "with_defects": 8.66}, "with boundaries that limit free paths to 20 nm, at 300 K": {"pure": 4.6, "with_defects": 3.31}, "with boundaries that limit free paths to 100 nm, at 300 K": {"pure": 11.0, "with_defects": 6.14}, "with boundaries that limit free paths to 1000 nm, at 300 K": {"pure": 23.4, "with_defects": 10.1}}, "below_which_half_of_the_heat_is_carried_by_relaxation_times_at_300_K": {"frequency_THz": {"pure": 1.2}, "free_path_nm": {"pure": 530}}, "mean_scattering_rates_of_phonons_at_300_K_per_ns": {"0.5 THz": {"by_the_defects": 0.3, "by_their_mass_alone": 0.052, "by_their_bonds_alone": 0.24, "in_the_pure_crystal": 1.8}, "1 THz": {"by_the_defects": 11, "by_their_mass_alone": 2.0, "by_their_bonds_alone": 6.8, "in_the_pure_crystal": 2.5}, "1.5 THz": {"by_the_defects": 120, "by_their_mass_alone": 38, "by_their_bonds_alone": 79, "in_the_pure_crystal": 15}, "2 THz": {"by_the_defects": 56, "by_their_mass_alone": 17, "by_their_bonds_alone": 48, "in_the_pure_crystal": 44}, "3 THz": {"by_the_defects": 8.5, "by_their_mass_alone": 3.5, "by_their_bonds_alone": 4.9, "in_the_pure_crystal": 50}}}, "lowest_resonance": "none up to 3.3 THz, below which over 90% of the pure crystal's heat is carried", "the_guest's_neighbours": [{"to": "4 Sb", "distance_Å": 2.78, "stretching_constant_eV_per_Å2": 7.2}], "Ga's_neighbours_in_the_pure_crystal": [{"to": "4 Sb", "distance_Å": 2.66, "stretching_constant_eV_per_Å2": 5.1}], "principal_stiffnesses_against_moving_that_atom_alone_eV_per_Å2": {"Hf": [11.2, 11.2, 11.2], "Ga in the pure crystal": [7.9, 7.9, 7.9]}}, "PBEsol": {"mean_conductivity_at_300_K_without_free_carriers_W_per_m_K": {"pure": 29.6, "1e17 per cm³": 29.3, "1e18 per cm³": 27.7, "1e19 per cm³": 21.2, "1e20 per cm³": 11.8, "1e21 per cm³": 4.66}, "defects_per_cm3_that_lower_it_by": {"a tenth": 1.8e+18, "half": 4.7e+19}, "with_1e20_defects_per_cm3": {"fall_at_300_K_percent": 60, "added_thermal_resistivity_at_300_K_m_K_per_kW": 51, "conductivity_at_300_K_with_part_of_the_scattering_W_per_m_K": {"the change of mass alone": 18.5, "the change of the bonds alone": 12.8}, "other_conductivities_W_per_m_K": {"at 200 K": {"pure": 49.8, "with_defects": 16.0}, "at 400 K": {"pure": 20.4, "with_defects": 9.33}, "at 600 K": {"pure": 11.8, "with_defects": 6.58}, "with boundaries that limit free paths to 20 nm, at 300 K": {"pure": 4.13, "with_defects": 2.9}, "with boundaries that limit free paths to 100 nm, at 300 K": {"pure": 9.46, "with_defects": 4.98}, "with boundaries that limit free paths to 1000 nm, at 300 K": {"pure": 19.6, "with_defects": 7.74}}, "below_which_half_of_the_heat_is_carried_by_relaxation_times_at_300_K": {"frequency_THz": {"pure": 1.2}, "free_path_nm": {"pure": 420}}, "mean_scattering_rates_of_phonons_at_300_K_per_ns": {"0.5 THz": {"by_the_defects": 0.55, "by_their_mass_alone": 0.065, "by_their_bonds_alone": 0.47, "in_the_pure_crystal": 1.9}, "1 THz": {"by_the_defects": 38, "by_their_mass_alone": 3.5, "by_their_bonds_alone": 20, "in_the_pure_crystal": 3.7}, "1.5 THz": {"by_the_defects": 90, "by_their_mass_alone": 28, "by_their_bonds_alone": 85, "in_the_pure_crystal": 24}, "2 THz": {"by_the_defects": 57, "by_their_mass_alone": 15, "by_their_bonds_alone": 52, "in_the_pure_crystal": 53}, "3 THz": {"by_the_defects": 12, "by_their_mass_alone": 4.6, "by_their_bonds_alone": 7.2, "in_the_pure_crystal": 98}}}, "lowest_resonance": {"frequency_THz": 1.2}, "the_guest's_neighbours": [{"to": "4 Sb", "distance_Å": 2.77, "stretching_constant_eV_per_Å2": 7.2}], "Ga's_neighbours_in_the_pure_crystal": [{"to": "4 Sb", "distance_Å": 2.65, "stretching_constant_eV_per_Å2": 5.1}], "principal_stiffnesses_against_moving_that_atom_alone_eV_per_Å2": {"Hf": [10.9, 10.9, 10.9], "Ga in the pure crystal": [7.7, 7.7, 7.7]}}}, "structure": {"host": {"cell_in_Å": {"r²SCAN": {"a": 6.136}, "PBEsol": {"a": 6.127}}, "sites_in_r²SCAN": [["Ga", "4a", 0.0, 0.0, 0.0], ["Sb", "4c", 0.25, 0.25, 0.25]], "starting_structure": "a calculated one from the Materials Project"}, "the_guest's_place_in_r²SCAN_as_fractions_of_the_cell": [0.0, 0.0, 0.0], "nearby_atoms_in_r²SCAN_in_Å_from_the_guest_with_x_along_a_and_y_in_the_plane_of_a_and_b": [["Hf", 0.0, 0.0, 0.0], ["Sb", 1.61, 1.61, 1.61], ["Sb", -1.61, -1.61, 1.61], ["Sb", -1.61, 1.61, -1.61], ["Sb", 1.61, -1.61, -1.61], ["Ga", 3.11, 3.11, -0.02], ["Ga", -3.11, -3.11, -0.02], ["Ga", -3.11, -0.02, -3.11], ["Ga", 0.02, 3.11, -3.11], ["Ga", 3.11, -0.02, 3.11], ["Ga", 0.02, -3.11, 3.11], ["Ga", 3.11, -3.11, 0.02], ["Ga", -0.02, -3.11, -3.11], ["Ga", 3.11, 0.02, -3.11], ["Ga", -3.11, 3.11, 0.02], ["Ga", -3.11, 0.02, 3.11], ["Ga", -0.02, 3.11, 3.11]]}, "notes": {"on all the methods": ["These values are for this defect alone, spread at random, with no clusters or precipitates. The higher concentrations may be far more than the crystal can dissolve.", "A charged defect comes with free carriers or with other defects that balance its charge, and their own scattering is left out, as is any heat that carriers conduct. For a shallow dopant, the free carriers can scatter more than the dopant does.", "The charge's pull on the ions is included only within the supercell. In 16 tests in r²SCAN, carrying it on to 11 Å by Coulomb's law typically raised the added resistivity by about 10% (from −4 to +21%), so it's probably a little low here, unless other charges screen that pull. The rates at the lowest frequencies typically rose by half, and at most nearly threefold, while some others fell. In 56 more tests it moved the lowest resonance by over 10% in about a tenth, and at most by a factor of two.", "Spin–orbit coupling is left out.", "In r²SCAN, the added resistivity at 1e20 per cm³ changes by 1.7% without the finest mesh of wavevectors, by relaxation times, and by 7.8% if the second neighbours' own force constants come from the strain alone.", "The pure crystal's band gap closes, or nearly so, at Γ in PBEsol. The supercells' k-points avoid Γ, and have a gap.", "The pure crystal's own force constants and scattering rates were calculated once beforehand, in 258 core-hours, which the runs below leave out.", "VASP prints its BRMIX warning once in a charged cell's first, rough run, since that starts from neutral atoms' density. That one is harmless."], "on r²SCAN": ["Left free, it lost some of the symmetry of r²SCAN's structure in the small supercell, but gained only 1 meV by that. The single k-point lacks that symmetry too and is the likely cause, so it was relaxed again with the symmetry held, and that is the structure used."]}, "run_times": ["r²SCAN relaxation in VASP, 4 runs (64 to 216 atoms): 407 to 2,204 s each on 32 vCPUs (AMD EPYC).", "r²SCAN relaxation in VASP (64 atoms): 92 s on 16 vCPUs (AMD EPYC).", "r²SCAN force constants in VASP (64 atoms): 834 s on 16 vCPUs (AMD EPYC).", "the change in the force constants, and the supercell's stability, 4 runs: 2 s each on 4 vCPUs (AMD EPYC, Intel Xeon).", "r²SCAN force constants in VASP, 2 runs (216 atoms): 1,805 to 1,857 s each on 32 vCPUs (AMD EPYC, Intel Xeon).", "the change in the force constants, matched between the supercells, 3 runs: 1 to 2 s each on 4 vCPUs (Intel Xeon).", "the T-matrix, and the Boltzmann equation in phono3py, 3 runs: 325 to 607 s each on 16 vCPUs (AMD EPYC, Intel Xeon).", "the scattering's phase shifts, for any resonances, 3 runs: 77 to 94 s each on 16 vCPUs (AMD EPYC, Intel Xeon).", "HSE06 relaxation in VASP (64 atoms): 383 s on 16 vCPUs (AMD EPYC).", "HSE06 force constants in VASP (64 atoms): 1,204 s on 16 vCPUs (AMD EPYC).", "PBEsol relaxation in VASP (64 atoms): 133 s on 16 vCPUs (AMD EPYC).", "PBEsol force constants in VASP (64 atoms): 264 s on 16 vCPUs (AMD EPYC)."]}